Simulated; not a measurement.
{"formula": "ZnCr2O4", "space_group": "Fd-3m", "property": "band gap and magnetic moments under pressure", "method": {"name": "r²SCAN+U (U = 1 eV on Cr), from cells of slightly less and more volume with the shape and atoms relaxed, at 0 K", "program": "dft", "known_error": "In our tests of r²SCAN on nine mostly stiff crystals without moments, the gap's dE/d ln V was on average 1.0 eV from the measured one and its dE/dP 7 meV per GPa, though a soft crystal's error per GPa can be many times that, and those tests say nothing of a magnet's slopes."}, "notes": ["The remaining notes are on the crystal's structure and ground state.", "In our tests on oxides, the gap in r²SCAN with a U missed measured ones by 0.5 eV on average, and was about as often too wide as too narrow.", "r²SCAN+U can choose the wrong magnetic order, or give one to a crystal that really has none."], "caution": "The crystal's structure or ground state is in some doubt; see the notes after the results.", "structure": {"origin_choice": 2, "cell": {"a": 8.33}, "sites": [["Zn", "8a", 0.125, 0.125, 0.125], ["Cr", "16d", 0.5, 0.5, 0.5], ["O", "32e", 0.2612, 0.2612, 0.2612]], "relaxed_in": "r²SCAN+U (U = 1 eV on Cr)", "starting_structure": "a calculated one from the Open Quantum Materials Database"}, "values": {"gap_slope_with_pressure_meV_per_GPa": 7.6, "gap_slope_with_log_volume_eV": -1.51, "least_direct_gap_slope_with_log_volume_eV": -1.51, "log_moment_slope_with_log_volume": 0.22, "hydrostatic_bulk_modulus_GPa": 199}, "measured": ["The measured bulk modulus is 183.1 GPa, with a fitted pressure derivative of 7.9, at room temperature, by high-pressure x-ray diffraction, on a powder (Levy et al., American Mineralogist, 2005).", "A bulk modulus that is fitted to volumes under pressure depends on how fast the fit lets it rise with pressure, and can be off by several per cent. At room temperature it also tends to lie below its value at 0 K.", "Measured: bulk modulus 183.1 GPa (spinel)."], "ground_state": {"method": "r²SCAN+U", "program": "dft", "energy_above_hull_meV_per_atom": 0, "band_gap_eV": 3.09, "magnetic_order": "antiferromagnetic"}, "notes_on_the_results": {"notes": ["With 2% less and more volume (steps of 0.02 in ln V), and the shape and atoms relaxed, in the same magnetic order, the pressure changes by +4.16 and −3.81 GPa, which is a bulk modulus of 199 GPa.", "The r²SCAN+U gap changes by +30 meV when squeezed and by −30 meV when stretched, so dE/d ln V is −1.51 eV and dE/dP is 7.6 meV per GPa.", "The gap stays direct, so the least direct gap has nearly the same slope.", "The integral of the spin density's size, which is 0.87 μB per atom, changes by −0.43% when squeezed and by +0.43% when stretched, so d ln m/d ln V is 0.22.", "The remaining notes are on the crystal's structure and ground state.", "The crystal's relaxation began in space group I4_1/amd with 14 atoms in the primitive cell, and ended within 0.03 Å of the higher symmetry of space group Fd-3m.", "Learned potentials relaxed some other structures of this formula and put them higher, and DFT didn't calculate them, so one may still be lower.", "In its magnetic order, a distortion strains the crystal by up to 0.2% and shifts atoms by up to 0.01 Å, which is averaged out in the structure that is given."]}, "run_times": {"this_property": ["r²SCAN+U relaxation in a fixed cell, 6 runs (28 atoms, 150 k-points, spin-polarised): from 15 s (1 step) to 74 s (4 steps) on 16 vCPUs, summing to 4.7 min.", "r²SCAN+U single point with band energies, 3 runs (28 atoms, 150 k-points, bands at 41 k-points, spin-polarised): 21 to 66 s each on 16 vCPUs, summing to 1.9 min.", "Together these used 1.7 vCPU-hours."]}}